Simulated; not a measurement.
{"formula": "Ba2N", "space_group": "R-3m", "property": "shifts of the vibrations at Γ with pressure", "method": {"name": "harmonic modes at Γ, from force constants by displacements in r²SCAN+rVV10, in cells with 2% less and more volume, with the shape and atoms relaxed", "program": "The DFT code, with our own scripts for the modes and their slopes", "known_error": "In our only test on a metal, Sb, the slope was nearly twice the measured one, while in 14 insulators without moments, half of 62 measured slopes, all under 10 cm⁻¹ per GPa, were met within 0.4."}, "notes": ["A Grüneisen parameter is −d ln ν/d ln V, and a slope is that times the frequency over the bulk modulus, both at zero pressure and 0 K.", "In our tests, two codes' Grüneisen parameters differed by up to 0.15 for lines above 170 cm⁻¹, and mostly by up to 0.4 for those from 90 to 150, and none under 90 was compared. For a line near 90 cm⁻¹ that pressure softens fast, they were −5.9 and −4.4.", "In our tests on 20 non-magnetic metals in r²SCAN, 1.5 times the k-points along each axis changed the highest line's Grüneisen parameter by 3% or less in 18, and by 10 and 14% in the other two.", "The k-points can move a metal's low modes far: in our tests a denser mesh raised one by half in one metal, and made a large imaginary one real in another."], "caution": "Some of these results are doubtful; see the notes after them.", "structure": {"cell": {"a": 3.98, "c": 22.764}, "sites": [["Ba", "6c", 0, 0, 0.2679], ["N", "3a", 0, 0, 0]], "relaxed_in": "r²SCAN+rVV10", "starting_structure": "a measured one from the Crystallography Open Database"}, "values": {"highest_mode_slope_cm-1_per_GPa": 11.8, "highest_mode_gruneisen_parameter": 0.72, "least_gruneisen_parameter_of_modes_from_50_cm-1": 0.7, "modes": [{"frequency_cm-1": 62, "symmetry": "Eg", "allowed_in": "Raman", "gruneisen_parameter": 0.7, "slope_cm-1_per_GPa": 2.2, "kinetic_energy_and_motion": "Ba 100%"}, {"frequency_cm-1": 137, "symmetry": "A1g", "allowed_in": "Raman", "gruneisen_parameter": 0.8, "slope_cm-1_per_GPa": 5.1, "kinetic_energy_and_motion": "Ba 100%"}, {"frequency_cm-1": 183, "symmetry": "Eu", "allowed_in": "infrared", "gruneisen_parameter": 1.8, "slope_cm-1_per_GPa": 16.0, "kinetic_energy_and_motion": "N 95%; stretches Ba–N"}, {"frequency_cm-1": 342, "symmetry": "A2u", "allowed_in": "infrared", "gruneisen_parameter": 0.72, "slope_cm-1_per_GPa": 11.8, "kinetic_energy_and_motion": "N 95%; stretches Ba–N"}], "bulk_modulus_GPa": 21, "percent_change_of_axes_for_1_percent_of_volume": {"a": 0.27, "c": 0.47}}, "measured": ["Measured: bulk modulus 21 GPa (synchrotron powder XRD in a diamond-anvil cell at room temperature)."], "ground_state": {"method": "r²SCAN+rVV10", "program": "dft", "energy_above_hull_meV_per_atom": 0, "magnetic_order": "none"}, "notes_on_the_results": {"notes": ["If it's really a metal, free electrons largely hide the infrared lines.", "In its harmonic spectrum, by frozen waves, a mode at Γ or on the zone's boundary is too soft, beside the calculation's noise, to be sure of its frequency or that it's real."]}, "run_times": {"this_property": ["r²SCAN+rVV10 relaxation in a fixed cell, 5 runs (3 atoms, 2,646 k-points): from 6 s (1 step) to 12 s (2 steps) on 16 vCPUs (AMD EPYC), summing to 50 s.", "r²SCAN+rVV10 finite-difference Γ-point phonons with their ground state, 3 runs (3 atoms, 2,646 k-points): 43 to 82 s each on 16 vCPUs (AMD EPYC), summing to 2.9 min.", "Together these used 60 vCPU-minutes."]}}